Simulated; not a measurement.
{"formula": "BaY2Si2O7F2", "space_group": "P-1", "property": "Seebeck coefficient against doping and temperature", "of": {"carriers": "electrons"}, "method": {"name": "Boltzmann equation at a constant relaxation time, on HSE06's bands with spin–orbit coupling, as our own script fitted them to its levels and r²SCAN's", "program": "The DFT code and BoltzTraP2 26.3.1", "known_error": "In our only tests with gaps over 1 eV in r²SCAN, on three oxides and TiCoSb, whose gaps reach 2.2 eV, it fell short of all 14 measured coefficients, typically by a third. Our checks add no k-points between the lines that a note describes, so a value can occasionally be off by several times what they show, above all where many bands cross near an edge, as in a supercell."}, "notes": ["Each mass is that of one parabolic band with as many electrons and the same conductivity or Seebeck coefficient.", "While one sign of carrier conducts, the coefficient depends on how the relaxation time changes with energy, and not on its length. The second set of values has scattering in proportion to the density of states, which in doped crystals missed measurements by more, nearly always falling short, and sometimes had the wrong sign.", "The highest power factor is sought among the dopings of 10¹⁷ to 10²¹ per cm³ that give the coefficient the carriers' own sign, and leave the Fermi level within 0.5 eV of the gap.", "Doping only moves the Fermi level in the static crystal's bands, which is crude at 10²¹ per cm³. Phonon drag and polarons are left out, and whether the crystal can be so doped or so heated isn't calculated.", "The remaining notes are on the crystal's structure and ground state.", "The gap in r²SCAN is typically 20 to 30% too narrow, by our tests."], "caution": "Some of these results are doubtful; see the notes after them.", "structure": {"cell": {"a": 5.168, "b": 6.842, "c": 11.744, "alpha": 92.96, "beta": 102.14, "gamma": 111.48}, "sites": [["Ba", "2i", 0.094, 0.3803, 0.2497], ["Y", "2i", 0.1729, 0.2017, 0.624], ["Y", "2i", 0.3166, 0.1948, 0.9559], ["Si", "2i", 0.2722, 0.9321, 0.218], ["Si", "2i", 0.372, 0.7516, 0.5656], ["O", "2i", 0.0215, 0.2737, 0.7909], ["O", "2i", 0.1272, 0.8534, 0.5558], ["O", "2i", 0.1722, 0.0587, 0.1168], ["O", "2i", 0.2942, 0.554, 0.6399], ["O", "2i", 0.3171, 0.0689, 0.3476], ["O", "2i", 0.4253, 0.7027, 0.4395], ["O", "2i", 0.448, 0.1183, 0.7846], ["F", "2i", 0.2862, 0.8261, 0.9457], ["F", "2i", 0.346, 0.4817, 0.0705]], "relaxed_in": "r²SCAN", "starting_structure": "a measured one from the Crystallography Open Database"}, "values": {"net_doping_per_cm3": [1e+18, 1e+19, 1e+20, 1e+21], "seebeck_coefficient_microvolt_per_K": {"300 K": [-435, -243, -90, -35], "600 K": [-541, -345, -168, -70], "900 K": [-617, -420, -234, -104]}, "seebeck_coefficient_with_scattering_by_density_of_states_microvolt_per_K": {"300 K": [-378, -185, -23, 19], "600 K": [-465, -268, -85, 18], "900 K": [-528, -331, -140, -1]}, "seebeck_coefficient_by_axis_microvolt_per_K": {"best conducting": {"300 K": [-446, -254, -107, -41], "600 K": [-563, -367, -191, -78], "900 K": [-640, -443, -255, -109]}, "second": {"300 K": [-436, -243, -86, -9], "600 K": [-533, -336, -154, -49], "900 K": [-600, -403, -214, -89]}, "third": {"300 K": [-411, -216, -34, null], "600 K": [-480, -282, -86, -22], "900 K": [-538, -340, -147, -82]}}, "conductivity_over_relaxation_time_1e18_per_ohm_m_s": {"300 K": [0.041, 0.4, 3.1, 11], "600 K": [0.029, 0.28, 2.4, 11], "900 K": [0.02, 0.19, 1.7, 10]}, "conductivity_over_relaxation_time_by_axis_1e18_per_ohm_m_s": {"best conducting": {"300 K": [0.057, 0.57, 5.0, 27], "600 K": [0.046, 0.46, 4.1, 25], "900 K": [0.035, 0.35, 3.3, 22]}, "second": {"300 K": [0.039, 0.38, 3.0, 6.3], "600 K": [0.027, 0.26, 2.1, 6.9], "900 K": [0.017, 0.17, 1.5, 6.8]}, "third": {"300 K": [0.026, 0.25, 1.4, null], "600 K": [0.013, 0.12, 0.8, 0.68], "900 K": [0.0064, 0.062, 0.47, 0.98]}}, "fermi_level_above_the_conduction_band_bottom_eV": {"300 K": [-0.07, 0.0, 0.1, 0.29], "600 K": [-0.2, -0.08, 0.06, 0.27], "900 K": [-0.38, -0.2, -0.01, 0.24]}, "conductivity_mass_in_electron_masses": {"300 K": [0.69, 0.71, 0.9, 2.5], "600 K": [0.98, 1.0, 1.2, 2.6], "900 K": [1.4, 1.5, 1.6, 2.8]}, "seebeck_mass_in_electron_masses": {"300 K": [0.64, 0.64, 0.68, 1.2], "600 K": [0.72, 0.73, 0.78, 1.2], "900 K": [0.87, 0.88, 0.92, 1.3]}, "highest_power_factor_over_relaxation_time_1e10_W_per_m_K2_s": {"300 K": 2.9, "600 K": 6.6, "900 K": 11}, "doping_at_that_power_factor_per_cm3": {"300 K": 4e+19, "600 K": 1e+20, "900 K": 4e+20}, "seebeck_coefficient_at_that_power_factor_microvolt_per_K": {"300 K": -149, "600 K": -156, "900 K": -147}, "gap_of_these_bands_eV": 6.93}, "ground_state": {"method": "r²SCAN", "program": "dft", "energy_above_hull_meV_per_atom": 0, "magnetic_order": "none"}, "notes_on_the_results": {"notes": ["The bands are r²SCAN's, corrected by a fit to HSE06's own levels at 40 k-points. Near the edges the fit misses a point that is left out of it by about 2 meV, on average.", "The bands have a gap of 6.93 eV, against a gap of 5.86 eV in r²SCAN with spin–orbit coupling.", "Within 0.3 eV of their bottom, the conduction bands have minima at Γ (one valley).", "The sums count the calculated bands' states within 1.2 eV of the band edges, with BoltzTraP2's limit on the Fermi function's argument (fd._FD_XMAX) set to 60. For the second set, our script finds the mean squared velocity at each energy in bins of 0.005 meV, on up to eight randomly shifted k-meshes.", "BoltzTraP2 interpolated the bands from 386 k-points that symmetry leaves distinct, and misses further points near the edges by about 1 meV. The crystal's lattice planes lie up to 11.4 Å apart, so each k-point near a band edge was put on a line of 12 across the zone, at right angles to those planes. As a check, the sums were repeated with lines of half as many, and with a Fourier series that is smoother from one line to the next, each time with other random shifts. That changes the given tables of Seebeck coefficients and conductivities by 4% or less, with a coefficient's size taken as at least 86 μV/K and at most 500. The values along an axis are null wherever it conducts under 2% as well as the best, since the fit's errors of a few meV can exceed the bands' own dispersion along it.", "The values without an axis are for grains of all orientations side by side. In so low a symmetry the axes are the conductivity's principal ones, which are found anew at each doping and temperature. It can conduct under 5% as well along the third as it does at best, so the coefficient there is of little use."]}, "run_times": {"this_property": ["r²SCAN+SOC single point with band energies, 4 runs (28 atoms, 30 k-points): from 18 s (bands at 7 k-points) to 69 s (bands at 75 k-points) on 16 vCPUs (AMD EPYC), summing to 2.8 min.", "Gaussian-process model of a hybrid's correction to the bands, 3 runs: 2 s each on 4 vCPUs (AMD EPYC), summing to 6 s.", "HSE06+SOC single point with band energies, 5 runs (28 atoms, 16 k-points, bands at 6 k-points, light settings): 93 s to 1.9 min each on 32 vCPUs (AMD EPYC), summing to 8.5 min.", "r²SCAN+SOC single point with band energies, 4 runs (28 atoms, 30 k-points): from 2.1 min to 6.6 min (both of those: bands at 72 k-points) on 16 vCPUs (Intel Xeon), summing to 15 min.", "BoltzTraP2, band interpolation and Boltzmann transport, 3 runs (28 atoms, 17 bands): from 28 s to 29 s (both of those: 386 irreducible k-points) on 4 vCPUs (AMD EPYC), summing to 85 s.", "BoltzTraP2, band interpolation and search for valleys (28 atoms, 17 bands, 103 irreducible k-points): 4 s on 4 vCPUs (AMD EPYC).", "Together these used 9.3 vCPU-hours."]}}